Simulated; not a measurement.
{"formula": "RbAgNpSe3", "space_group": "Cmcm", "property": "electric field gradients and quadrupole couplings", "method": {"name": "r²SCAN+rVV10", "program": "dft", "known_error": "In our tests on 74 crystals, none a known magnet or with a U, 83 quadrupole couplings lay typically 10% from the measured ones, but small ones can be far off, and in four salts with nearly degenerate d orbitals Fe's Mössbauer splittings were mostly 1.6 to 3 times too large."}, "notes": ["The gradients are for atoms at rest. Vzz is the tensor's principal value of largest size. A coupling is the size of eQVzz/h, for the isotope's tabulated quadrupole moment Q (Stone, IAEA, INDC(NDS)-0833, 2021). A site's number counts its element's sites in the structure's order.", "Spin–orbit coupling is left out, which can move the gradients at and beside Np. In our tests it moved some heavy elements' by next to nothing, and Bi's in Bi₂Se₃ by over half.", "The gradients are those of the magnetic state, whose order, uneven filling of the orbitals or slight distortion can give a site a gradient or an asymmetry that the structure's symmetry forbids. Where it makes a site's atoms differ, the largest is given. An NQR line leaves out the hyperfine field of that order, which would split it.", "The remaining notes are on the crystal's structure and ground state.", "A partly filled 5f shell has several states in r²SCAN, and a calculation can end in one that is up to 0.1 eV per atom above the lowest, with another gap and another ranking of the magnetic orders.", "The ground state's moments on neptunium are the spins alone, without the orbital moments that spin–orbit coupling brings. The real moments on neptunium, and their order, may be quite different, or they may vanish.", "r²SCAN puts the filled 5f levels of neptunium too high and the empty ones too low, so the real gap may be much wider than r²SCAN's.", "r²SCAN+rVV10 can choose the wrong magnetic order, or give one to a crystal that really has none."], "caution": "Some of these results are doubtful; see the notes after them.", "values": {"sites": {"Rb": {"Vzz_1e21_V_per_m2": 1.64, "asymmetry": 0.08, "Vzz_axis": "along a", "isotope": "87Rb", "quadrupole_coupling_size_MHz": 5.28, "highest_NQR_line_MHz": 2.64}, "Ag": {"Vzz_1e21_V_per_m2": -2.9, "asymmetry": 0.34}, "Np": {"Vzz_1e21_V_per_m2": null}, "Se1": {"Vzz_1e21_V_per_m2": 6.16, "asymmetry": 0.88}, "Se2": {"Vzz_1e21_V_per_m2": 10.5, "asymmetry": 0.22}}}, "structure": {"cell": {"a": 4.228, "b": 14.816, "c": 10.81}, "sites": [["Rb", "4c", 0, 0.2538, 0.25], ["Ag", "4c", 0, 0.5421, 0.25], ["Np", "4a", 0, 0, 0], ["Se", "4c", 0, 0.9354, 0.25], ["Se", "8f", 0, 0.3731, 0.5411]], "relaxed_in": "r²SCAN+rVV10", "starting_structure": "a calculated one from the Open Quantum Materials Database"}, "ground_state": {"method": "r²SCAN+rVV10", "program": "dft", "energy_above_hull_meV_per_atom": 0, "magnetic_order": "antiferromagnetic", "kind_of_order_is_decided_in_this_method": false}, "notes_on_the_results": {"notes": ["In 10²¹ V/m², Vzz comes out as −11.6 (asymmetry 0.94) at Np. That isn't given as a value, since the f shell may be partly filled, and this calculation can't be relied on for which of its orbitals are filled.", "Where the asymmetry is near 1, Vzz's sign and axis say little.", "The remaining notes are on the crystal's structure and ground state.", "The magnetic order is undecided, since the lowest states are too close to rank with confidence."]}, "run_times": {"this_property": ["r²SCAN+rVV10 single point with electric field gradients, with its SCF unconverged, 2 runs (24 atoms, 144 k-points, spin-polarised): 14 to 37 min each on 16 vCPUs (Intel Xeon).", "r²SCAN+rVV10 single point with electric field gradients (24 atoms, 144 k-points, spin-polarised): 25 min on 32 vCPUs (Intel Xeon).", "Together these used 27 vCPU-hours."]}}